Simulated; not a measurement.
{"formula": "IrCu5Al6", "space_group": "Immm", "property": "plasma frequency and Fermi velocity", "method": {"name": "r²SCAN", "program": "The DFT code and BoltzTraP2 26.3.1", "known_error": "In our tests on 28 metals, its plasma frequencies missed the measured ones by 13% in the median and were mostly too high, most of all in the magnets Fe and FeSn, at 1.7 and 2.6 times the measured."}, "notes": ["BoltzTraP2 interpolated the bands from 1036 irreducible k-points. The sums over the Fermi surface are at 300 K, without spin–orbit coupling. The plasma frequency is Drude's, unscreened. All electrons are taken to have one mean free path λ, which isn't calculated. Correlations that make electrons heavier are left out."], "values": {"plasma_frequency_eV": 5.6, "rms_fermi_velocity_1e5_m_per_s": 9.32, "resistivity_times_mean_free_path_1e-16_ohm_m2": 15.3, "lowest_plasma_frequency_eV": 4.97, "highest_plasma_frequency_eV": 5.94, "resistivity_times_mean_free_path_along_best_axis_1e-16_ohm_m2": 13.8, "resistivity_times_mean_free_path_along_worst_axis_1e-16_ohm_m2": 19.0}, "structure": {"cell": {"a": 4.18, "b": 5.964, "c": 12.511}, "sites": [["Ir", "2a", 0, 0, 0], ["Cu", "2d", 0.5, 0, 0.5], ["Cu", "4i", 0, 0, 0.3327], ["Cu", "4j", 0.5, 0, 0.1672], ["Al", "4h", 0, 0.2465, 0.5], ["Al", "8l", 0, 0.2528, 0.1673]], "relaxed_in": "r²SCAN", "starting_structure": "a calculated one from the Alexandria database"}, "ground_state": {"method": "r²SCAN", "program": "dft", "energy_above_hull_meV_per_atom": 40, "magnetic_order": "none"}, "notes_on_the_results": {"notes": ["The plasma frequency is 5.94 eV along c, 5.84 along a and 4.97 along b, with a root mean square of 5.60. On their own k-mesh, these sums have 0.18 states per eV and atom at the Fermi level.", "The resistivity times λ is 13.8 × 10⁻¹⁶ Ω m² along a, 14.2 along c and 19.0 along b, with a harmonic mean of 15.3.", "The remaining notes are on the crystal's structure and ground state.", "The crystal's relaxation began in space group C2/m with 12 atoms in the primitive cell, and ended within 0.03 Å of the higher symmetry of space group Immm."]}, "run_times": {"this_property": ["r²SCAN single point with band energies, 5 runs (12 atoms, 320 k-points): from 11 s (bands at 138 k-points) to 27 s (bands at 1,036 k-points) on 16 vCPUs (AMD EPYC), summing to 85 s.", "BoltzTraP2, band interpolation and Boltzmann transport, 3 runs (12 atoms, 5 bands): from 8 s (138 irreducible k-points) to 18 s (1,036 irreducible k-points) on 4 vCPUs (AMD EPYC), summing to 36 s.", "Together these used 25 vCPU-minutes."]}}